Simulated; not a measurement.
{"formula": "InGa3N4", "space_group": "P-43m", "property": "point defect", "of": {"defect": "Mg on Ga's site"}, "method": {"name": "r²SCAN supercell at one k-point, searched from several starting structures in PBEsol, relaxed in VASP, given its energies by single points in our DFT code, corrected for its size, and set against HSE06's band edges", "program": "VASP 6.6.1 for the supercells' structures, with our DFT code for their energies, our DFT code for the band edges and the permittivity, and pydefect 0.10.1 for the correction", "known_error": "Twenty-four acceptors' levels were 0.26 eV from measured ones on average, and mostly too deep; formation energies were 0.5 eV off for Schottky and Frenkel pairs, nearly all in halides, and a like calculation of neutral oxygen vacancies was 0.8 eV off. All those tests but the oxygen vacancies' had VASP's energies for the supercells, and not our DFT code's. The cells weren't relaxed again in our DFT code, which would usually change the energies only slightly."}, "notes": ["Charges from +1 to −1 were calculated, in a supercell of 72 atoms whose images lie 10.3 Å apart. There, at one mean-value k-point, away from Γ, VASP relaxed eight defect structures with PBEsol, and then, with r²SCAN, the best at each charge that the defect held. A relaxation stops, often at its first step in the second functional, once it is predicted to gain under 4 meV more in the first or 8 meV in the second, and that gain is counted. One that runs out of steps may have up to 50 meV left. The size correction (after Kumagai and Oba) uses a static permittivity of 11.0.", "Only the nearest neighbours are listed, so longer bonds may be left out.", "The remaining notes are on the crystal's structure and ground state.", "The gap in r²SCAN is typically 20 to 30% too narrow, by our tests."], "caution": "Some of these results are doubtful; see the notes after them.", "structure": {"cell": {"a": 4.623}, "sites": [["In", "1a", 0, 0, 0], ["Ga", "3c", 0, 0.5, 0.5], ["N", "4e", 0.2645, 0.2645, 0.2645]], "relaxed_in": "r²SCAN", "starting_structure": "a calculated one from the Alexandria database"}, "values": {"host_band_gap_eV": 2.14, "stable_charges": [0, -1], "transition_levels": [{"charges": "0/-1", "above_valence_band_eV": 0.14, "below_conduction_band_eV": 2.0, "kind": "shallow acceptor"}], "formation_energy_with_fermi_level_at_valence_band_top_eV": {"0": 1.86, "-1": 2.0}, "formation_energy_with_fermi_level_in_mid_gap_eV": 0.93, "growth_for_these_energies": {"chemical_potentials_from_elements_at_0_K_eV": {"Mg": -1.4, "Ga": -1.11}, "in_equilibrium_with": ["the phases into which the crystal would decompose, in its place", "elemental In", "solid GaN from the Materials Project", "solid InN from the Materials Project", "solid Mg₃N₂ from the Materials Project"]}}, "ground_state": {"method": "r²SCAN", "program": "our DFT code", "energy_above_hull_meV_per_atom": 55, "magnetic_order": "none"}, "notes_on_the_results": {"notes": ["Aligned by the mean electrostatic potential, HSE06's valence-band top lies 0.53 eV below r²SCAN's, and its conduction-band bottom 0.24 eV above r²SCAN's, whose gap is 1.37 eV with the supercell's settings. Unless it is said below, a deep level stays put while those edges move, so its depth changes by that edge's shift.", "The formation energies and levels are from single points in our DFT code with r²SCAN, at the same k-point, on the structures that VASP relaxed: the perfect cell's and the defect's at a charge of −1. The elements' energies are our DFT code's too, as the chemical potentials are. The structures, the spins, the orbitals that decide which states count and the band masses are VASP's. So are r²SCAN's own gap and band edges above.", "The level (0/−1) is shallow: no deeper state of its hole was found by a search that began in PBEsol, and a hydrogen-like model with a calculated band mass of 1.2 free-electron masses binds it by roughly 0.14 eV.", "At a charge of −1, it has 4 N at 2.05 Å, where Ga had 4 N at 1.97 Å.", "By these energies the crystal can't form from N₂ at 1000 K and 1 bar (−1.03 eV for N), so, of the growths that its competing phases allow, the one that needs the least of that gas is taken, whether or not it is the best. These energies put the crystal 55 meV per atom above its competing phases of other formulas, so it is taken as level with them, which narrows the chemical potentials' range or fixes them.", "With the Fermi level less than 0.14 eV below the conduction-band bottom its energy is below zero, so it would form until it had pushed the Fermi level back. No growth is in equilibrium with so unstable a crystal. Its own atoms' chemical potentials are on average 0.05 eV higher than those that are used, and one element's may be many times that, which would shift the formation energies, but not the levels."]}, "run_times": {"this_property": ["Our DFT code, r²SCAN single point, 3 runs: from 5 s (8 atoms, 5×5×5 k-mesh) to 61 s (72 atoms, 1 k-point) on 4 vCPUs (Intel Xeon), summing to 1.7 min.", "Our DFT code, HSE06 single point (8 atoms, 128 k-points): 11 s on 16 vCPUs (AMD EPYC).", "Our DFT code, r²SCAN single point with band energies (8 atoms, 256 k-points, bands at 4 k-points): 3 s on 4 vCPUs (Intel Xeon 6975P-C).", "Our DFT code, r²SCAN DFPT Γ-point phonons, permittivity and Born charges with their ground state (8 atoms, 256 k-points, further k-points of its own for the field's response): 55 s on 4 vCPUs (Intel Xeon 6975P-C).", "pydefect, finite-size charge corrections, 10 runs: 2 to 3 s each on 4 vCPUs (AMD EPYC), summing to 24 s.", "Its runs, timed or not, include those on the perfect crystal, and any on an element, but not those behind its hull of competing phases."]}}